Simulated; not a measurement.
{"formula": "Rb2Ag2UTe4", "space_group": "C2/m", "property": "orbital make-up of the electronic states", "method": {"name": "r²SCAN+rVV10, with Löwdin's projections of the states", "program": "our DFT code", "known_error": "In our tests on 61 crystals, our DFT code and VASP agreed within 0.05 eV on a centre and 1 point on a share nine times in ten, but another choice of orbitals often changes a share by 10 to 60% of itself, and typically moves a centre by 0.1 eV, or by 0.3 for an early metal's d and 0.7 for a metal's p."}, "notes": ["Our DFT code projects the states on free atoms' orbitals, made orthogonal by Löwdin's method, and our own script averages over energy, so counts and shares are approximate.", "A shell's centre is the mean energy of the middle 80% of its filled states, over all its element's atoms, and its marks are the means around their 10% and 90% points. Its count includes its share of the bonds, so a formally empty shell has one too.", "Energies are from the valence-band top, and states are counted down to −12 eV, or −17 for Rb 4p, U 6d, Te 5s and Te 5p. A shell may have gaps between its marks, so its centre is a mean and needn't be a level. Weight in a distant band can pull a mark far out, and the centre too.", "In reality the 5f states of U are much changed by spin–orbit coupling and by correlation, which are left out, so their figures are only a rough guide.", "The shares of the highest filled and the lowest empty state are means over any states that are degenerate with them. Those within 0.3 eV can differ, since a flatter band nearby can outweigh that state.", "The rest of the states lies in shells that aren't named, such as most elements' outer s, or in no orbital, as between the atoms. Most metals' empty p shells aren't projected on, so their neighbours' counts and shares take in part of that weight.", "The d shell of U is wide enough to take in part of the neighbours' states, so its weight in the filled states can be too high.", "These states are calculated without spin–orbit coupling, which would split Rb 4p and Te 5p.", "The remaining notes are on the crystal's structure and ground state.", "A partly filled 5f shell has several states in r²SCAN, and a calculation can end in one that is up to 0.1 eV per atom above the lowest, with another gap and another ranking of the magnetic orders.", "The ground state's moments on uranium are the spins alone, without the orbital moments that spin–orbit coupling brings. The real moments on uranium, and their order, may be quite different, or they may vanish.", "Spin–orbit coupling, which is left out, splits the 5f bands of uranium, and may change the band gap markedly.", "r²SCAN+rVV10 can choose the wrong magnetic order, or give one to a crystal that really has none."], "caution": "The crystal's structure or ground state is in some doubt; see the notes after the results.", "structure": {"cell": {"a": 16.282, "b": 4.51, "c": 8.615, "beta": 109.71}, "sites": [["Rb", "4i", 0.1332, 0, 0.5713], ["Ag", "4i", 0.316, 0, 0.0132], ["U", "2a", 0, 0, 0], ["Te", "4i", 0.1956, 0, 0.1949], ["Te", "4i", 0.4869, 0, 0.2391]], "relaxed_in": "r²SCAN+rVV10", "starting_structure": "a calculated one from the Alexandria database"}, "values": {"filled_shells": {"Rb 4p": {"electrons_per_atom": 6.0, "centre_eV": -11.66, "lower_mark_eV": -11.9, "upper_mark_eV": -11.2}, "Ag 4d": {"electrons_per_atom": 9.9, "centre_eV": -4.25, "lower_mark_eV": -4.9, "upper_mark_eV": -2.6}, "U 6d": {"electrons_per_atom": 2.4, "centre_eV": null, "lower_mark_eV": null, "upper_mark_eV": -1.5}, "U 5f": {"electrons_per_atom": 3.0, "centre_eV": -0.76, "lower_mark_eV": -1.8, "upper_mark_eV": -0.3}, "Te 5s": {"electrons_per_atom": 1.7, "centre_eV": -10.81, "lower_mark_eV": -11.6, "upper_mark_eV": -9.0}, "Te 5p": {"electrons_per_atom": 4.7, "centre_eV": -2.28, "lower_mark_eV": -4.4, "upper_mark_eV": -0.9}}, "shares_within_0.3_eV_of_the_valence_band_top_percent": {"U 5f": 51, "Te 5p": 38, "Ag 4d": 6, "U 6d": 3, "the rest": 2}, "shares_within_0.3_eV_of_the_conduction_band_bottom_percent": {"U 5f": 71, "Te 5p": 22, "Ag 4d": 2, "U 6d": 1, "Te 5s": 1, "the rest": 3}, "shares_of_the_highest_filled_state_percent": {"U 5f": 46, "Te 5p": 46, "Ag 4d": 8, "the rest": 1}, "shares_of_the_lowest_empty_state_percent": {"U 5f": 77, "Te 5p": 17, "Ag 4d": 2, "the rest": 3}}, "ground_state": {"method": "r²SCAN+rVV10", "program": "our DFT code", "energy_above_hull_meV_per_atom": null, "magnetic_order": "antiferromagnetic"}, "notes_on_the_results": {"notes": ["Part of U 6d lies far down, among the s bands, which pull its lower mark down to −10.6 eV, and can pull its centre too, which comes out at −3.51 eV, so neither is given as a value.", "The highest energy at which Rb 4p holds most of the states is −11.47 eV, with no empty range between that and the next filled states.", "The remaining notes are on the crystal's structure and ground state.", "In r²SCAN+rVV10, a gap as narrow as this crystal's is often half the real one, or less.", "The f electrons can settle in several states here, and a plain start needn't reach the lowest. So after a first relaxation and search of the magnetic orders, our DFT code searched for it, on coarse settings and with no symmetry imposed. The r²SCAN+rVV10 structure and order were then found again, starting from that search's orbitals, which have less symmetry than the structure that is given, as the final ones may. A lower state may still exist, as in a larger cell. The crystal isn't compared with competing phases, since their orbitals weren't searched in that way. The ground state wasn't run with spin–orbit coupling."]}, "run_times": {"this_property": ["Our DFT code, r²SCAN+rVV10 single point with density of states (18 atoms, 84 k-points, 336-point k-mesh for the density of states, spin-polarised): 23 min on 16 vCPUs (Intel Xeon)."]}}